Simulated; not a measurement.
{"formula": "Mg8SnBi2", "space_group": "C2/m", "property": "plasma frequency and Fermi velocity", "method": {"name": "r²SCAN", "program": "The DFT code and BoltzTraP2 26.3.1", "known_error": "In our tests on 28 metals, its plasma frequencies missed the measured ones by 13% in the median and were mostly too high, most of all in the magnets Fe and FeSn, at 1.7 and 2.6 times the measured."}, "notes": ["BoltzTraP2 interpolated the bands from 1589 irreducible k-points. The sums over the Fermi surface are at 300 K, without spin–orbit coupling. The plasma frequency is Drude's, unscreened. All electrons are taken to have one mean free path λ, which isn't calculated. Correlations that make electrons heavier are left out."], "structure": {"cell": {"a": 16.139, "b": 4.485, "c": 7.6, "beta": 105.63}, "sites": [["Mg", "4i", 0.0924, 0, 0.4501], ["Mg", "4i", 0.1755, 0, 0.9065], ["Mg", "4i", 0.3702, 0, 0.8285], ["Mg", "4i", 0.4602, 0, 0.2801], ["Sn", "2a", 0, 0, 0], ["Bi", "4i", 0.2717, 0, 0.3077]], "relaxed_in": "r²SCAN", "starting_structure": "a calculated one from the Alexandria database"}, "values": {"plasma_frequency_eV": 4.66, "rms_fermi_velocity_1e5_m_per_s": 7.27, "resistivity_times_mean_free_path_1e-16_ohm_m2": 17.8, "lowest_plasma_frequency_eV": 4.06, "highest_plasma_frequency_eV": 5.03, "resistivity_times_mean_free_path_along_best_axis_1e-16_ohm_m2": 15.7, "resistivity_times_mean_free_path_along_worst_axis_1e-16_ohm_m2": 22.4}, "ground_state": {"method": "r²SCAN", "program": "dft", "energy_above_hull_meV_per_atom": 113, "magnetic_order": "none"}, "notes_on_the_results": {"notes": ["The plasma frequency is 5.03 eV along b, 4.84 at 7° from a and 4.06 at 7° from the normal to the ab plane, with a root mean square of 4.66. On their own k-mesh, these sums have 0.38 states per eV and atom at the Fermi level.", "The resistivity times λ is 15.7 × 10⁻¹⁶ Ω m² along b, 16.5 at 5° from the normal to the bc plane and 22.4 at 5° from c, with a harmonic mean of 17.8."]}, "run_times": {"this_property": ["r²SCAN single point with band energies, 7 runs (11 atoms, 200 k-points): from 10 s (bands at 86 k-points) to 42 s (bands at 1,589 k-points) on 16 vCPUs, summing to 2.2 min.", "BoltzTraP2, band interpolation and Boltzmann transport, 4 runs (11 atoms, 6 bands): from 5 s (86 irreducible k-points) to 20 s (1,589 irreducible k-points) on 4 vCPUs (AMD EPYC), summing to 40 s.", "Together these used 38 vCPU-minutes."]}}